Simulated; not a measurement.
{"formula": "ScRhAl", "space_group": "Pnma", "property": "optical response and colour of a metal", "method": {"name": "r²SCAN", "program": "dft", "known_error": "In our tests on 21 metals, its reflectance near 633 nm missed the measured one by 4 percentage points in the median, but by 19 to 28 in copper, TiN and AuAl₂, and in an earlier test by 38 in VN."}, "notes": ["The spectrum is that of independent particles, without local fields or spin–orbit coupling. The free electrons' damping isn't calculated, but taken as 0.1 eV. The transitions between bands are smeared by 0.1 eV, and their lifetimes, which would smooth peaks and dips, are left out.", "A reflectance is a flat surface's at normal incidence, and the colour is that of its mirror reflection in daylight. They and ε are means over polarisations. The film is free-standing and has that mean ε, and the sunlight is AM1.5G. The sphere is far smaller than the wavelength, and a value for a range is a mean over photon energy.", "The lowest plasmon is taken as the first energy at which ε₁ rises through zero with an ε₂ under 2, or under 5 if that zero is sharp. The strongest peak of energy loss can lie far higher. Over 8 eV ε₁ often grazes zero, so the plasmon can be many eV wide, and another zero could have counted. Its energy hasn't been tested against measurement."], "values": {"unscreened_plasma_energy_of_free_electrons_eV": 3.65, "least_unscreened_plasma_energy_over_polarisations_eV": 2.06, "polarisation_of_plasmon_and_onset": "along b", "lowest_plasmon_eV": 15.04, "interband_onset_eV": null, "reflectance_percent": {"450 nm": 52, "550 nm": 54, "633 nm": 53, "650 nm": 54}, "permittivity_at_633_nm": {"ε1": 1.2, "ε2": 18}, "interband_ε2": {"0.5 eV": 68, "0.75 eV": 49, "1 eV": 41, "1.25 eV": 32, "1.5 eV": 23, "2 eV": 18, "3 eV": 14, "5 eV": 7.4}, "colour_CIELAB": {"L*": 78, "a*": -2, "b*": 1, "C*": 2}, "sunlight_absorbed_by_an_opaque_piece_percent": 40, "daylight_through_a_10_nm_film_percent": 23, "width_of_hyperbolic_range_eV": 0.0, "absorption_of_a_small_sphere_in_water_um2_per_um3": {"400 to 700 nm": 16, "700 to 1350 nm": 4.9}, "mean_interband_ε2_from_800_to_2500_nm": 41}, "structure": {"cell": {"a": 6.387, "b": 4.181, "c": 7.607}, "sites": [["Sc", "4c", 0.0318, 0.25, 0.1782], ["Rh", "4c", 0.2563, 0.25, 0.8798], ["Al", "4c", 0.1428, 0.25, 0.5592]], "relaxed_in": "r²SCAN", "starting_structure": "a calculated one from the Alexandria database"}, "ground_state": {"method": "r²SCAN", "program": "dft", "energy_above_hull_meV_per_atom": 33, "magnetic_order": "none"}, "notes_on_the_results": {"notes": ["The free electrons' plasma energy is 3.65 eV (3.7 along a, 4.7 along b and 2.1 along c). The plasmon is given for light polarised along b, where the crystal conducts best. That polarisation's ε₁ first rises through zero at 2.77 eV, but with an ε₂ of 11 that is too damped to count as a plasmon. The lowest zero that is sharp, or has little loss, is the plasmon at 15.04 eV.", "For light polarised along b, the ε₂ of the transitions between bands is already over 1 at 0.3 eV, the lowest energy that is looked at, so no onset is given. A clear window, in which it stays under 1 just above the plasmon, is looked for only where the plasmon lies under 5 eV.", "At 633 nm, by axis, ε is −3.4 + 14i along a, −2.7 + 16i along b and 9.7 + 24i along c.", "The absorption of a small sphere of it in water has no strong, clear peak between 0.5 and 5 eV, but rises to 69 μm² per μm³ by 5 eV. The sphere's plasmon needs ε₁ near −3.5 and a small ε₂.", "From 0.3 eV, the lowest energy that is looked at, to 2.46 eV, ε₁ is negative for one polarisation and positive for another, and that is the widest of several such stretches. But to count as hyperbolic it has to be larger in size than ε₂ in both, and no such range is 0.05 eV wide. Within that stretch it comes nearest at 0.42 eV, where ε is −64 + 113i along a, −94 + 100i along b and 28 + 65i along c."]}, "run_times": {"this_property": ["r²SCAN single point with independent-particle optics (12 atoms, 280 k-points, 140-point k-mesh for the optics, 165 bands, k·p interpolation between the k-points): 2.0 min on 4 vCPUs (AMD EPYC)."]}}